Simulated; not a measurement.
{"molecule": "MnCl(CO)5", "what": "The cross section and rate for the ionisation of pentacarbonylchloromanganese by electrons, with its polarisability, in the gas", "formula": "C5ClMnO5", "ligands": {"CO": "carbonyl"}, "about": "Each species is calculated as one molecule in vacuum, in its lowest form found. Molecules are chosen to fill series, and some have never been made.", "series": ["The ions of Mn(CO)5X, in the gas", "The ions of MnCl(CO)ₙ, in the gas"], "method": {"structure": "The lowest form found of the neutral, a singlet, from starts that the learned potential OrbMol-v2 proposed. It was relaxed in ωB97X-D3(BJ), in PySCF.", "cross_section": "The binary-encounter-Bethe (BEB) model of Kim and Rudd (Phys. Rev. A 50, 3954), a formula with no fitted constant, on the binding and kinetic energies of Hartree–Fock orbitals from PySCF 2.15.1. Those are in def2-TZVP. The level with the largest share (50%) of the orbital that ωB97X-D3(BJ)'s ion lacks is moved to ωB97M-V's vertical ionisation energy, as is any that lies above that, and the others keep Hartree–Fock's energies, which are often too deep. The rates depend strongly on those levels, so they're rougher than the peak. It's the total over all the ions that a collision gives, but leaves out excitation followed by autoionisation. Orbitals of like energies are listed together. Atoms beyond Ne have that basis uncontracted, and SBKJC core potentials, after Huo and Kim (Chem. Phys. Lett. 319, 576). Ionisation from those cores is left out.", "on_G₀W₀'s_levels": "The same sum, on ωB97X-D3(BJ)'s orbitals in that basis, with their binding energies from PySCF's G₀W₀ (density-fitted, by analytic continuation), and with no level moved. Each estimates a band of the photoelectron spectrum, without spin–orbit coupling, though beyond about 20 eV a real band often breaks up into satellites. Levels that DFT puts deeper than 40 eV only keep DFT's energies, and are marked so. A level's make-up is Löwdin's, in the free atoms' orbitals.", "dipole_and_polarisability": "ωB97M-V without its VV10 term, in PySCF, with all electrons in x2c-TZVPPall and diffuse functions. The polarisability is the electronic part alone, from the dipole in small static fields."}, "checks_against_measurements": ["On 1 measured peak cross section of a transition metal's compound, BEB on Hartree–Fock's levels is off by 0.30 Å² (2.0%), but that is too few to judge. BEB on G₀W₀'s levels is off by 9.7%.", "The rates, and the cross sections away from the peak, aren't checked.", "On 23 measured first photoelectron bands of transition metals' compounds (mostly closed shells), G₀W₀ is off by a mean of 0.25 eV (2.6%) and at most 0.7 eV, which passes the limit of 5% that was set beforehand. Their deeper levels aren't checked.", "On 16 measured polarisabilities (of hydrides, halides, three metallocenes and OsO4), ωB97M-V is off by a mean of 0.31 Å³ (3.6%), which passes the limit of 6% that was set beforehand, as do its trends. It had no case like this one, so this counts as unchecked."], "doubts": ["Some of these results are doubtful; see the notes after them."], "vertical_ionisation_energy_eV": {"ωB97M-V": 8.75, "PBE0-D3(BJ)": 8.77, "r²SCAN-D4": 8.87, "B2GP-PLYP-D3(BJ)": 9.64}, "Hartree–Fock_orbitals_[binding_eV,kinetic_eV,electrons]": [[10.4, 48.9, 4, "moved to the ionisation energy"], [11.6, 27.6, 2], [11.7, 122.2, 2], [12.5, 109.1, 4], [17.3, 55.4, 8], [18.1, 54.9, 8], [18.7, 51.4, 12], [20.4, 53.9, 2], [22.6, 71.3, 8], [23.7, 55.3, 2], [27.3, 15.0, 2], [42.1, 78.2, 10], [68.1, 93.1, 6], [105.8, 50.9, 2], [310.3, 436.1, 10], [563.0, 794.4, 10]], "BEB_cross_section_Å²": {"10 eV": 0.346, "12 eV": 0.956, "15 eV": 2.26, "20 eV": 4.65, "30 eV": 10.3, "50 eV": 16.1, "70 eV": 18.1, "100 eV": 18.7, "200 eV": 16.2, "500 eV": 10.2, "1000 eV": 6.4}, "its_peak": {"eV": 95, "Å²": 18.7}, "BEB_rate_coefficient_for_Maxwellian_electrons_m³_per_s": {"kT = 2 eV": {"value": 4.9e-16, "with_the_methods'_highest_and_lowest_ionisation_energies": [3.1e-16, 4.9e-16]}, "kT = 3 eV": {"value": 3.3e-15, "with_the_methods'_highest_and_lowest_ionisation_energies": [2.5e-15, 3.3e-15]}, "kT = 5 eV": {"value": 2e-14, "with_the_methods'_highest_and_lowest_ionisation_energies": [1.7e-14, 2e-14]}, "kT = 10 eV": {"value": 1.1e-13, "with_the_methods'_highest_and_lowest_ionisation_energies": [9.8e-14, 1.1e-13]}}, "on_G₀W₀'s_levels": {"G₀W₀_levels_[binding_eV,kinetic_eV,electrons,make-up]": [[9.0, 75.2, 4, "59% Cl 3p, 34% Mn 3d"], [9.4, 120.0, 2, "72% Mn 3d, 20% O 2p"], [10.3, 78.1, 4, "42% Mn 3d, 36% Cl 3p"], [11.0, 33.2, 2, "80% Cl 3p"], [15.0, 54.9, 4, "34% O 2p, 34% C 2s"], [15.3, 63.8, 2, "29% C 2s, 26% O 2p"], [15.4, 67.3, 2, "30% Mn 3d, 29% C 2s"], [16.5, 56.2, 8, "70% O 2p, 28% C 2p"], [17.0, 52.5, 12, "59% O 2p, 34% C 2p"], [17.6, 59.1, 2, "52% O 2p"], [19.6, 71.4, 8, "55% O 2p, 20% O 2s"], [20.3, 51.6, 2, "30% C 2s, 21% O 2p"], [23.1, 15.3, 2, "88% Cl 3s"], [35.7, 79.3, 10, "57% O 2s"], [59.1, 93.0, 6, "98% Mn 3p", "DFT's"], [91.7, 50.8, 2, "94% Mn 3s", "DFT's"], [283.8, 435.3, 10, "99% C 1s", "DFT's"], [526.1, 793.7, 10, "100% O 1s", "DFT's"]], "BEB_cross_section_Å²": {"10 eV": 0.227, "12 eV": 1.06, "15 eV": 2.46, "20 eV": 5.91, "30 eV": 12.6, "50 eV": 19.1, "70 eV": 21.2, "100 eV": 21.7, "200 eV": 18.7, "500 eV": 11.7, "1000 eV": 7.31}, "its_peak": {"eV": 92, "Å²": 21.8}, "BEB_rate_coefficient_for_Maxwellian_electrons_m³_per_s": {"kT = 2 eV": 5.1e-16, "kT = 3 eV": 3.7e-15, "kT = 5 eV": 2.3e-14, "kT = 10 eV": 1.3e-13}, "agreement": "Its first level, at 8.97 eV, is 2% above ωB97M-V's vertical ionisation energy without its spin–orbit shift. Its peak is 16% above that on Hartree–Fock's levels, and its rate at kT = 3 eV is 12% above theirs."}, "in_ωB97M-V": {"dipole_moment_D": 3.71, "mean_polarisability_Å³": 17.0}, "atoms_in_ωB97X-D3(BJ)_Å": "Mn 0.000 0.000 0.000; Cl -1.621 -1.644 -0.446; C 1.104 -0.988 -1.166; O 1.733 -1.610 -1.868; C 1.257 1.276 0.339; O 2.043 2.073 0.546; C -1.307 0.778 1.114; O -2.116 1.211 1.772; C 0.531 -1.114 1.425; O 0.817 -1.808 2.268; C -0.736 0.908 -1.479; O -1.208 1.419 -2.369", "notes_on_the_results": {"doubts": ["The double hybrid lies 0.77 eV outside the other functionals' range for the vertical ionisation energy. Either side may be wrong, as where one determinant describes a species badly."]}, "run_times": ["ωB97X-D3(BJ) relaxations of a neutral species, with its vibrations, and its single points in four functionals and with spin–orbit coupling, and its ions at that structure, its Hartree–Fock orbitals and its dipole in small fields, in PySCF (12 atoms): 1,680 s on 16 vCPUs (AMD EPYC).", "ωB97X-D3(BJ) single points of a neutral and its cation, with the neutral's Hartree–Fock orbitals and G0W0 levels, in PySCF (12 atoms): 262 s on 16 vCPUs (AMD EPYC)."]}